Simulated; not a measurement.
{"formula": "Sc5Ni4Ru", "space_group": "P4/mmm", "property": "Mössbauer parameters", "of": {"nucleus": "99Ru"}, "method": {"name": "r²SCAN", "program": "dft", "known_error": "In our tests its isomer shifts missed 11 measured ones by 0.06 mm/s on average, of a range of 1.9."}, "notes": ["The parameters are for atoms at rest. Velocities are for the γ ray of 89.4 keV. The coupling is eQVzz, for the excited level's tabulated quadrupole moment Q of +231 mb (Stone, IAEA, INDC(NDS)-0833, 2021).", "The isomer shift is against Ru metal, from the density at the nucleus by a straight line that is fitted to the measured shifts of 11 sites. Four of those are complex ions, which we calculated in salts of our own choice. We haven't compared this nucleus's calculated couplings with measured ones."], "values": {"sites": {"Ru": {"isomer_shift_mm_per_s": -0.02, "quadrupole_coupling_mm_per_s": 0.4, "Vzz_1e21_V_per_m2": 5.21, "asymmetry": 0, "Vzz_axis": "along c"}}}, "structure": {"cell": {"a": 3.165, "c": 15.719}, "sites": [["Sc", "1a", 0, 0, 0], ["Sc", "2g", 0, 0, 0.1993], ["Sc", "2g", 0, 0, 0.4004], ["Ni", "2h", 0.5, 0.5, 0.1004], ["Ni", "2h", 0.5, 0.5, 0.2975], ["Ru", "1d", 0.5, 0.5, 0.5]], "relaxed_in": "r²SCAN", "starting_structure": "a calculated one from the Alexandria database"}, "ground_state": {"method": "r²SCAN", "program": "dft", "energy_above_hull_meV_per_atom": 5, "magnetic_order": "none"}, "notes_on_the_results": {"notes": ["By Löwdin's projections, Ru's d orbitals hold 7.62 electrons, and dxy + dx²−y² − (dxz + dyz)/2 − dz² is −0.03, with z along the axis of Vzz. These counts move charge from anions to cations, so they compare only between sites with like neighbours, and to about 0.03 electron. A positive imbalance makes Vzz more positive, but uneven p orbitals, which aren't counted, often outweigh it."]}, "run_times": {"this_property": ["r²SCAN single point with electric field gradients (10 atoms, 2,592 k-points): 13 s on 16 vCPUs (AMD EPYC).", "r²SCAN single point with electric field gradients (10 atoms, 1,176 k-points): 34 s on 4 vCPUs (AMD EPYC).", "r²SCAN single point (10 atoms, 576 k-points): 32 s on 4 vCPUs (AMD EPYC).", "Together these used 7.9 vCPU-minutes."]}}